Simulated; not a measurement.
{"formula": "MgAl2Te4", "space_group": "I-4", "property": "electric field gradients and quadrupole couplings", "method": {"name": "r²SCAN+rVV10", "program": "dft", "known_error": "In our tests on 74 crystals, 83 quadrupole couplings of various elements lay typically 10% from the measured ones, and within 25% four times in five, though small ones can be far off."}, "notes": ["The gradients are for atoms at rest. Vzz is the tensor's principal value of largest size. A coupling is the size of eQVzz/h, for the isotope's tabulated quadrupole moment Q (Stone, IAEA, INDC(NDS)-0833, 2021). A site's number counts its element's sites in the structure's order.", "Spin–orbit coupling is left out, which can move the gradients at and beside Te. In our tests it moved some heavy elements' by next to nothing, and Bi's in Bi₂Se₃ by over half.", "The remaining notes are on the crystal's structure and ground state.", "The gap in r²SCAN+rVV10 is typically 20 to 30% too narrow, by our tests.", "With spin–orbit coupling a gap in r²SCAN+rVV10 is usually too narrow, so it needn't be nearer the real one than the gap without."], "caution": "The crystal's structure or ground state is in some doubt; see the notes after the results.", "structure": {"cell": {"a": 6.194, "c": 11.756}, "sites": [["Mg", "2a", 0, 0, 0], ["Al", "2b", 0, 0, 0.5], ["Al", "2c", 0, 0.5, 0.25], ["Te", "8g", 0.23, 0.2462, 0.6359]], "relaxed_in": "r²SCAN+rVV10", "starting_structure": "a calculated one, made by putting other elements into a structure from the Materials Project or the Crystallography Open Database and relaxing it with the learned potential PET-OMat"}, "values": {"sites": {"Mg": {"Vzz_1e21_V_per_m2": 0.29, "asymmetry": 0.0, "isotope": "25Mg", "quadrupole_coupling_size_MHz": 1.4, "highest_NQR_line_MHz": 0.419}, "Al1": {"Vzz_1e21_V_per_m2": -0.168, "asymmetry": 0.0, "Vzz_axis": "along c", "isotope": "27Al", "quadrupole_coupling_size_MHz": 0.597, "highest_NQR_line_MHz": 0.179}, "Al2": {"Vzz_1e21_V_per_m2": 0.35, "asymmetry": 0.0, "Vzz_axis": "along c", "isotope": "27Al", "quadrupole_coupling_size_MHz": 1.23, "highest_NQR_line_MHz": 0.368}, "Te": {"Vzz_1e21_V_per_m2": -24.3, "asymmetry": 0.76}}}, "ground_state": {"method": "r²SCAN+rVV10", "program": "dft", "energy_above_hull_meV_per_atom": 0, "magnetic_order": "none"}, "notes_on_the_results": {"notes": ["By Löwdin's projections, Al1's p orbital along the axis of Vzz holds 0.60 electrons, and the two across it 0.62 each on average; Al2's p orbital along the axis of Vzz holds 0.62 electrons, and the two across it 0.61 each on average. These counts move charge from anions to cations, so they compare only between sites with like neighbours, and to about 0.03 electron. In our tests an imbalance of under 0.2 electron followed the gradient poorly.", "The remaining notes are on the crystal's structure and ground state.", "Learned potentials relaxed some other structures of this formula and put them higher, and DFT didn't calculate them, so one may still be lower."]}, "run_times": {"this_property": ["r²SCAN+rVV10 single point with electric field gradients (7 atoms, 200 k-points): 26 s on 4 vCPUs (AMD EPYC).", "r²SCAN+rVV10 single point (7 atoms, 200 k-points): 20 s on 4 vCPUs (AMD EPYC).", "Together these used 3.1 vCPU-minutes."]}}